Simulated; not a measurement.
{"formula": "ScZnGa2", "space_group": "Cmcm", "property": "electric field gradients and quadrupole couplings", "method": {"name": "r²SCAN", "program": "dft", "known_error": "In our tests on 74 crystals, 83 quadrupole couplings of various elements lay typically 10% from the measured ones, and within 25% four times in five, though small ones can be far off."}, "notes": ["The gradients are for atoms at rest. Vzz is the tensor's principal value of largest size. A coupling is the size of eQVzz/h, for the isotope's tabulated quadrupole moment Q (Stone, IAEA, INDC(NDS)-0833, 2021)."], "caution": "Some of these results are doubtful; see the notes after them.", "values": {"sites": {"Sc": {"Vzz_1e21_V_per_m2": 1.7, "asymmetry": 0.93, "isotope": "45Sc", "quadrupole_coupling_size_MHz": 9.07, "highest_NQR_line_MHz": 1.76}, "Zn": {"Vzz_1e21_V_per_m2": -2.29, "asymmetry": 0.68, "isotope": "67Zn", "quadrupole_coupling_size_MHz": 6.76, "highest_NQR_line_MHz": 1.89}, "Ga": {"Vzz_1e21_V_per_m2": 4.56, "asymmetry": 0.25, "Vzz_axis": "along b (towards a neighbouring Ga)", "isotope": "69Ga", "quadrupole_coupling_size_MHz": 18.8, "highest_NQR_line_MHz": 9.52}}}, "structure": {"cell": {"a": 4.071, "b": 10.359, "c": 6.467}, "sites": [["Sc", "4c", 0, 0.0741, 0.25], ["Zn", "4c", 0, 0.7896, 0.25], ["Ga", "8f", 0, 0.3816, 0.0512]], "relaxed_in": "r²SCAN", "starting_structure": "a calculated one from the Alexandria database"}, "ground_state": {"method": "r²SCAN", "program": "dft", "energy_above_hull_meV_per_atom": 69, "magnetic_order": "none"}, "notes_on_the_results": {"notes": ["By Löwdin's projections, Ga's p orbital along the axis of Vzz holds 0.81 electrons, and the two across it 0.96 each on average. These counts move charge from anions to cations, so they compare only between sites with like neighbours, and to about 0.03 electron. In our tests an imbalance of under 0.2 electron followed the gradient poorly.", "At Sc and Zn, a coarser mesh of k-points may change the gradient by up to a quarter, or by 0.04 × 10²¹ V/m² where it is small.", "Where the asymmetry is near 1, Vzz's sign and axis say little.", "The remaining notes are on the crystal's structure and ground state.", "The crystal lies 69 meV per atom above another structure of this formula, one from OQMD in space group P4/mmm."]}, "run_times": {"this_property": ["r²SCAN single point with electric field gradients, 2 runs (8 atoms): 23 s (1,536 k-points) and 30 s (2,880 k-points) on 16 vCPUs (Intel Xeon).", "r²SCAN single point (8 atoms, 672 k-points): 37 s on 4 vCPUs (Intel Xeon).", "Together these used 17 vCPU-minutes."]}}